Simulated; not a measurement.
{"formula": "Rb3RuCl7", "space_group": "P4/mbm", "property": "orbital make-up of the electronic states", "method": {"name": "r²SCAN+rVV10, with Löwdin's projections of the states", "program": "our DFT code", "known_error": "In our tests on 61 crystals, our DFT code and VASP agreed within 0.05 eV on a centre and 1 point on a share nine times in ten, but another choice of orbitals often changes a share by 10 to 60% of itself, and typically moves a centre by 0.1 eV, or by 0.3 for an early metal's d and 0.7 for a metal's p."}, "notes": ["Our DFT code projects the states on free atoms' orbitals, made orthogonal by Löwdin's method, and our own script averages over energy, so counts and shares are approximate.", "A shell's centre is the mean energy of the middle 80% of its filled states, over all its element's atoms, and its marks are the means around their 10% and 90% points. Its count includes its share of the bonds, so a formally empty shell has one too.", "Energies are from the valence-band top, and states are counted down to −12 eV, or −17 for Rb 4p and Cl 3p. A shell may have gaps between its marks, so its centre is a mean and needn't be a level. Weight in a distant band can pull a mark far out, and the centre too.", "The shares of the highest filled and the lowest empty state are means over any states that are degenerate with them. Those within 0.3 eV can differ, since a flatter band nearby can outweigh that state.", "The rest of the states lies in shells that aren't named, such as most elements' outer s, or in no orbital, as between the atoms. Most metals' empty p shells aren't projected on, so their neighbours' counts and shares take in part of that weight.", "These states are calculated without spin–orbit coupling, which would split Rb 4p.", "The remaining notes are on the crystal's structure and ground state.", "Without a U, the gap in r²SCAN+rVV10 of a compound with moments on an open d shell can be several times too narrow.", "r²SCAN+rVV10 can choose the wrong magnetic order, or give one to a crystal that really has none."], "caution": "The crystal's structure or ground state is in some doubt; see the notes after the results.", "values": {"filled_shells": {"Rb 4p": {"electrons_per_atom": 6.0, "centre_eV": -9.52, "lower_mark_eV": -9.7, "upper_mark_eV": -9.4}, "Ru 4d": {"electrons_per_atom": 6.2, "centre_eV": -3.45, "lower_mark_eV": -5.1, "upper_mark_eV": -0.3}, "Cl 3p": {"electrons_per_atom": 5.5, "centre_eV": -2.36, "lower_mark_eV": -4.6, "upper_mark_eV": -0.9}}, "shares_within_0.3_eV_of_the_valence_band_top_percent": {"Ru 4d": 60, "Cl 3p": 38, "the rest": 2}, "shares_within_0.3_eV_of_the_conduction_band_bottom_percent": {"Ru 4d": 69, "Cl 3p": 28, "the rest": 2}, "shares_of_the_highest_filled_state_percent": {"Ru 4d": 59, "Cl 3p": 39, "the rest": 2}, "shares_of_the_lowest_empty_state_percent": {"Ru 4d": 71, "Cl 3p": 25, "the rest": 4}}, "structure": {"cell": {"a": 9.655, "c": 6.799}, "sites": [["Rb", "2a", 0, 0, 0], ["Rb", "4h", 0.1767, 0.6767, 0.5], ["Ru", "2d", 0, 0.5, 0], ["Cl", "2b", 0, 0, 0.5], ["Cl", "4g", 0.1713, 0.6713, 0], ["Cl", "8k", 0.3807, 0.8807, 0.2433]], "relaxed_in": "r²SCAN+rVV10", "starting_structure": "a calculated one from the Alexandria database"}, "ground_state": {"method": "r²SCAN+rVV10", "program": "our DFT code", "energy_above_hull_meV_per_atom": 46, "magnetic_order": "antiferromagnetic"}, "notes_on_the_results": {"notes": ["The highest energy at which Rb 4p holds most of the states is −9.34 eV, and the next band begins 4.10 eV above that.", "The remaining notes are on the crystal's structure and ground state.", "The ground state leaves out spin–orbit coupling, which is strong on Ru, and can change or remove the moments, and with them the order and any gap."]}, "run_times": {"this_property": ["Our DFT code, r²SCAN+rVV10 single point with density of states (44 atoms, 3×3×3 k-mesh, 144-point k-mesh for the density of states, spin-polarised): 5.1 min on 16 vCPUs (Intel Xeon)."]}}